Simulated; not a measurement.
{"formula": "Sr5Ca6", "space_group": "Immm", "property": "plasma frequency and Fermi velocity", "method": {"name": "r²SCAN", "program": "The DFT code and BoltzTraP2 26.3.1", "known_error": "In our tests on 28 metals, its plasma frequencies missed the measured ones by 13% in the median and were mostly too high, most of all in the magnets Fe and FeSn, at 1.7 and 2.6 times the measured."}, "notes": ["BoltzTraP2 interpolated the bands from 1178 irreducible k-points. The sums over the Fermi surface are at 300 K, without spin–orbit coupling. The plasma frequency is Drude's, unscreened. All electrons are taken to have one mean free path λ, which isn't calculated. Correlations that make electrons heavier are left out.", "These are the figures of the magnetic order that is given, and can change much with that order."], "caution": "The crystal's structure or ground state is in some doubt; see the notes after the results.", "structure": {"cell": {"a": 6.505, "b": 9.806, "c": 17.359}, "sites": [["Sr", "2a", 0, 0, 0], ["Sr", "4i", 0, 0, 0.2897], ["Sr", "4j", 0.5, 0, 0.1503], ["Ca", "4h", 0, 0.1924, 0.5], ["Ca", "8l", 0, 0.3099, 0.1274]], "relaxed_in": "r²SCAN", "starting_structure": "a calculated one from the Alexandria database"}, "values": {"plasma_frequency_eV": 1.7, "rms_fermi_velocity_1e5_m_per_s": 2.54, "resistivity_times_mean_free_path_1e-16_ohm_m2": 49.0, "lowest_plasma_frequency_eV": 1.5, "highest_plasma_frequency_eV": 1.99, "resistivity_times_mean_free_path_along_best_axis_1e-16_ohm_m2": 38.2, "resistivity_times_mean_free_path_along_worst_axis_1e-16_ohm_m2": 59.9, "spin_polarisation_of_current_percent": 17}, "ground_state": {"method": "r²SCAN", "program": "dft", "energy_above_hull_meV_per_atom": 93, "magnetic_order": "ferrimagnetic"}, "notes_on_the_results": {"notes": ["The plasma frequency is 1.99 eV along a, 1.56 along c and 1.50 along b, with a root mean square of 1.70.", "The resistivity times λ is 38.2 × 10⁻¹⁶ Ω m² along a, 54.8 along c and 59.9 along b, with a harmonic mean of 49.0.", "The mean plasma frequency is 1.30 eV for the majority spin and 1.09 eV for the minority spin, which add in squares. In these sums the two spins have 0.38 and 0.47 states per eV and atom, with root-mean-square velocities of 2.92 and 2.20 × 10⁵ m/s. With one relaxation time, the current's spin polarisation is 17%, in favour of the majority spin.", "The remaining notes are on the crystal's structure and ground state.", "DFT often gives a metal weak moments that the real one lacks, so this one's may not be real."]}, "run_times": {"this_property": ["r²SCAN single point with band energies, 10 runs (11 atoms, 192 k-points, spin-polarised): from 50 s (bands at 188 k-points) to 2.5 min (bands at 320 k-points) on 16 vCPUs, summing to 18 min.", "BoltzTraP2, band interpolation and Boltzmann transport, 5 runs (11 atoms): from 4 s (22 bands, 30 irreducible k-points) to 12 s (23 bands, 1,178 irreducible k-points) on 4 vCPUs (AMD EPYC), summing to 30 s.", "Together these used 4.8 vCPU-hours."]}}